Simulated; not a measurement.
{"series": "Capture at the (+1/0) level of defects on a site of O in bixbyite In₂O₃", "what_changes": "the atom that is put in", "about": "These values are gathered from the members' own records, and the series may have further members that aren't given here. A pair of members is compared in the methods that have both. The methods disagree on it if two put it in opposite orders, each by more than any stated margin, and it's otherwise too close to tell if one is within that margin. Signs are counted likewise. A percentage is null where the mean size is within the margin. Agreement between methods doesn't show that they're right.", "quantities": [{"quantity": "the level above the valence band, in eV", "methods_and_checks": ["DFT, in supercells of 120 to 224 sites, with the screened hybrid HSE06, r²SCAN with 1/ε∞ of exact exchange (DD-r²SCAN), the middle-range hybrid HISS and plain r²SCAN. Each has its own band edges and its own curves, along the line between the two charges' minima. A small v is a vacancy. HSE06's levels passed their lab check, missing 55 measured ones, mostly in Si, Ge and GaN, by 0.13 eV on average (10% of the gap), while HISS's and r²SCAN's failed it. HSE06's differences within a host missed by 0.14 eV, nearly their own mean size, its only three in oxides were about 0.4 eV too shallow, and no gate oxide or silicon nitride was checked."], "members": [{"member": "N_O", "note": "+1 is never the stable charge. Its own record has further notes.", "HSE06": 1.46, "DD-r²SCAN": 1.66, "HISS": 1.83, "r²SCAN": 0.54}, {"member": "S_O", "note": "+1 is never the stable charge.", "HSE06": 1.01, "DD-r²SCAN": 1.44, "HISS": 1.36}, {"member": "Se_O", "note": "+1 is never the stable charge.", "HSE06": 1.37, "DD-r²SCAN": 1.8, "HISS": 1.74, "r²SCAN": 0.78}, {"member": "Te_O", "note": "+1 is never the stable charge.", "HSE06": 2.07, "DD-r²SCAN": 2.53, "HISS": 2.47, "r²SCAN": 1.45}]}, {"quantity": "the mean of the two charges' relaxation energies, in eV", "methods_and_checks": ["DFT, in supercells of 120 to 224 sites, with the screened hybrid HSE06, r²SCAN with 1/ε∞ of exact exchange (DD-r²SCAN), the middle-range hybrid HISS and plain r²SCAN. Each has its own band edges and its own curves, along the line between the two charges' minima. A small v is a vacancy. These missed their lab check: 20 in HSE06, mostly in GaN, were too large by 0.17 eV on average (53% of their mean), as an offset and not a factor, though changes within a host were good to 28%."], "members": [{"member": "N_O", "note": "+1 is never the stable charge. Its own record has further notes. HSE06's, DD-r²SCAN's, HISS's and r²SCAN's rest on an extended curve.", "HSE06": 2.87, "DD-r²SCAN": 3.05, "HISS": 3.38, "r²SCAN": 2.3}, {"member": "S_O", "note": "+1 is never the stable charge. r²SCAN's rests on an extended curve.", "HSE06": 1.09, "DD-r²SCAN": 1.18, "HISS": 1.29, "r²SCAN": 0.81}, {"member": "Se_O", "note": "+1 is never the stable charge.", "HSE06": 1.08, "DD-r²SCAN": 1.16, "HISS": 1.27, "r²SCAN": 0.86}, {"member": "Te_O", "note": "+1 is never the stable charge. r²SCAN's rests on an extended curve.", "HSE06": 0.97, "DD-r²SCAN": 1.08, "HISS": 1.21, "r²SCAN": 0.8}], "agreement": {"margin": 0.03, "all methods": {"on_each_member's_sign": {"agree": 4, "disagree": 0}, "on_each_pair's_order": {"agree": 4, "disagree": 0, "too_close_to_tell": 2}}, "DD-r²SCAN against HSE06": {"on_each_member's_sign": {"agree": 4, "disagree": 0}, "on_each_pair's_order": {"agree": 5, "disagree": 0, "too_close_to_tell": 1}, "mean_difference": 0.115, "mean_absolute_difference_as_percent_of_the_mean_size": 7.7, "mean_absolute_difference_in_changes_between_members_as_percent_of_their_mean_size": 5.6}, "HISS against HSE06": {"on_each_member's_sign": {"agree": 4, "disagree": 0}, "on_each_pair's_order": {"agree": 5, "disagree": 0, "too_close_to_tell": 1}, "mean_difference": 0.285, "mean_absolute_difference_as_percent_of_the_mean_size": 19.0, "mean_absolute_difference_in_changes_between_members_as_percent_of_their_mean_size": 17.5}, "r²SCAN against HSE06": {"on_each_member's_sign": {"agree": 4, "disagree": 0}, "on_each_pair's_order": {"agree": 4, "disagree": 0, "too_close_to_tell": 2}, "mean_difference": -0.31, "mean_absolute_difference_as_percent_of_the_mean_size": 20.6, "mean_absolute_difference_in_changes_between_members_as_percent_of_their_mean_size": 22.1}}}, {"quantity": "the classical barrier to capturing an electron, in eV, where the level is in the gap and the curves give one under 2.5", "methods_and_checks": ["DFT, in supercells of 120 to 224 sites, with the screened hybrid HSE06, r²SCAN with 1/ε∞ of exact exchange (DD-r²SCAN), the middle-range hybrid HISS and plain r²SCAN. Each has its own band edges and its own curves, along the line between the two charges' minima. A small v is a vacancy. These missed their lab check: half of 16 in HSE06 were 0.12 to 2.3 eV where the measured activation energy is under 0.09, so a high one doesn't show that the real capture is slow."], "members": [{"member": "N_O", "note": "+1 is never the stable charge. Its own record has further notes. DD-r²SCAN's rests on an extended curve."}, {"member": "S_O", "note": "+1 is never the stable charge.", "HSE06": 0.01, "DD-r²SCAN": 0.06, "HISS": 0.05, "r²SCAN": 0.01}, {"member": "Se_O", "note": "+1 is never the stable charge.", "HSE06": 0.0, "DD-r²SCAN": 0.02, "HISS": 0.02, "r²SCAN": 0.0}, {"member": "Te_O", "note": "+1 is never the stable charge.", "HSE06": 0.06, "DD-r²SCAN": 0.0, "HISS": 0.01}]}, {"quantity": "the classical barrier to capturing a hole, in eV, where the level is in the gap and the curves give one under 2.5", "methods_and_checks": ["DFT, in supercells of 120 to 224 sites, with the screened hybrid HSE06, r²SCAN with 1/ε∞ of exact exchange (DD-r²SCAN), the middle-range hybrid HISS and plain r²SCAN. Each has its own band edges and its own curves, along the line between the two charges' minima. A small v is a vacancy. These missed their lab check: half of 16 in HSE06 were 0.12 to 2.3 eV where the measured activation energy is under 0.09, so a high one doesn't show that the real capture is slow."], "members": [{"member": "N_O", "note": "+1 is never the stable charge. Its own record has further notes.", "DD-r²SCAN": 0.09}, {"member": "S_O", "note": "+1 is never the stable charge. HSE06's, DD-r²SCAN's, HISS's and r²SCAN's rest on an extended curve.", "HSE06": 0.02, "HISS": 0.06, "r²SCAN": 0.02}, {"member": "Se_O", "note": "+1 is never the stable charge. HSE06's, DD-r²SCAN's, HISS's and r²SCAN's rest on an extended curve.", "r²SCAN": 0.0}, {"member": "Te_O", "note": "+1 is never the stable charge. HSE06's, DD-r²SCAN's and HISS's rest on an extended curve."}]}]}